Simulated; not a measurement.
{"title": "The residual resistivity of Cu (fcc) with Ni on sites of Cu, 25.0 for each 100 of all its sites", "composition, at.%": {"Cu": 75.0, "Ni": 25.0}, "the perfect crystal": "Cu (fcc), Fm-3m (225)", "series": ["The residual resistivity of Cu (fcc) with Ni on sites of Cu", "The residual resistivity of Cu (fcc) with defects, about 25 for each 100 of all the crystal's sites", "The residual resistivity of metals with Ni on sites of the host, about 25 for each 100 of all the crystal's sites"], "method": "The Kubo–Greenwood formula, summed by our own script on the levels and velocities of plane-wave PAW DFT in VASP 6.6.1, in r²SCAN, PBEsol and LDA, all on structures that PBEsol relaxed at 400 eV on 2×2×2 k-points. Each method has one self-consistent run on each cell, on 8 other inequivalent k-points, at 400 eV, with a Gaussian smearing of 0.1 eV and the PBE PAW datasets Ni and Cu. These cells have no spin, since PBEsol, begun with parallel moments, had kept none over 0.15 μB by the end of its relaxation, though its iterations can lose weak ones. A periodic cell conducts perfectly by itself, so each one's conductivity, as a mean over directions, was summed with an added scattering rate η of 0.1 to 0.5 eV (a Lorentzian's half width), and fitted to 1/(ρ + aη) + cη. The result is the cells' mean ρ, and the extrapolation is our own. The atoms are at rest, so it leaves out phonons, as well as grain boundaries, surfaces, spin–orbit coupling and localisation beyond the cell.", "structures found by": "Three supercells of different shapes each had 208 Cu sites. In each, 52 random Cu atoms were replaced by Ni. Each cell was shaken and relaxed on the learned potential PET-MAD, and PBEsol then relaxed its atoms and its cell. The disorder is frozen in, and wasn't annealed. We didn't calculate whether the crystal would hold so much, or would hold it in this form, so a real film may instead have other defects, clusters or a second phase.", "our tests": "We compared about 680 of our results with about 3 defects for each 100 sites, in PBEsol, with the dilute limit by another method and program, which they needn't match exactly. In hosts with ample carriers, about 530 defects with no spin gave a median of 0.99 times that limit, with four fifths between 0.78 and 1.22 times, and all between 0.3 and 2.5. Another 70 weak scatterers, whose limit is under 5 µΩ·cm, gave 0.8 to 2.3 times, and 34 that were run with spin 0.2 to 1.9. In semimetals and other hosts with few carriers, 46 gave 0.1 to 3.3 times. That leaves out the cases that we call unresolved and ten whose guests lay in another place, and no larger amount was compared. The functionals share these errors, so their spread is no bound on them.", "lab check": "This method narrowly passed its lab check on crystals. r²SCAN (or PBEsol, for three with moments) was off by a factor of 1.32 on average, where our limit for passing is 1.35, against the measured residual resistivities of 21 crystals with 2 to 26% of vacancies or solutes. It gave 0.6 to 1.3 times the measured value, but 3.5 times for one nitride whose perfect crystal is unstable. It put in the right order all ten pairs that differ only in amount, and whose measured values differ by over 20%. None had interstitials or exchanged atoms, and none was of NiAl, TiN, Ru, Mo, Rh or Ir.", "results": {"r²SCAN": {"the residual resistivity, in µΩ·cm": 14.8, "the same from each cell alone, µΩ·cm": [14.8, 14.9, 14.6], "the same from η of 0.2 to 0.6 eV, µΩ·cm": 17.1, "the same for the perfect crystal, which should give zero, µΩ·cm": 0.0, "states at the Fermi level, per eV and atom": 0.46, "the perfect crystal's states there": 0.29}, "PBEsol": {"the residual resistivity, in µΩ·cm": 14.6, "the same from each cell alone, µΩ·cm": [14.1, 14.9, 14.8], "the same from η of 0.2 to 0.6 eV, µΩ·cm": 17.0, "the same for the perfect crystal, which should give zero, µΩ·cm": 0.0, "states at the Fermi level, per eV and atom": 0.49, "the perfect crystal's states there": 0.31}, "LDA": {"the residual resistivity, in µΩ·cm": 14.3, "the same from each cell alone, µΩ·cm": [13.9, 14.5, 14.4], "the same from η of 0.2 to 0.6 eV, µΩ·cm": 16.6, "the same for the perfect crystal, which should give zero, µΩ·cm": 0.0, "states at the Fermi level, per eV and atom": 0.48, "the perfect crystal's states there": 0.31}}, "the methods' range, as % of their mean": 3, "the resistivity over the number of defects for each 100 of all the sites, µΩ·cm": {"r²SCAN": 0.59, "PBEsol": 0.58, "LDA": 0.57}, "each element's rough share of the states at the Fermi level within the atoms' spheres, in r²SCAN, %": {"Cu": 39, "Ni": 61}, "the relaxed cells, in PBEsol": {"density, g/cm³": 9.41, "the perfect crystal's density, g/cm³": 9.37, "swelling over the perfect crystal with as many sites, % by volume (unsure by 0.5 points or more)": -2.3, "the largest principal strain of any cell against the perfect crystal, at equal volumes, % (unsure by up to 2 points)": 0.2, "rms move of the atoms from their sites, Å": 0.02, "shortest and typical distance from an atom of the first element to the nearest of the second, Å": {"Ni–Ni": [2.42, 2.46], "Ni–Cu": [2.44, 2.47], "Cu–Cu": [2.46, 2.48]}}, "the first cell": {"vectors, Å": [[3.54, -8.829, 8.821], [3.539, -7.062, -10.583], [12.363, 5.286, -0.001]], "atoms, Å": [["Ni", 15.92, -7.08, -5.29], ["Ni", 17.66, -7.07, -3.52], ["Ni", 10.6, -7.07, -7.03], ["Ni", 10.58, -8.81, -5.27], ["Ni", 10.59, -12.35, -1.76], ["Ni", 14.16, -8.81, -1.74], ["Ni", 15.91, -7.08, -1.75], ["Ni", 15.9, -8.81, -0.01], ["Ni", 7.07, -5.28, -8.84], ["Ni", 10.6, -5.3, -5.28], ["Ni", 8.82, -8.82, -3.51], ["Ni", 12.34, -5.3, -3.52], ["Ni", 8.83, -10.57, -1.76], ["Ni", 15.89, -3.52, -1.74], ["Ni", 7.06, -5.32, -5.25], ["Ni", 7.07, -7.06, -3.49], ["Ni", 10.61, -3.57, -3.51], ["Ni", 7.11, -8.83, -1.75], ["Ni", 10.63, -5.28, -1.75], ["Ni", 14.14, -1.79, -1.74], ["Ni", 7.1, -10.57, 0.0], ["Ni", 8.81, -8.84, 0.0], ["Ni", 12.36, -5.27, 0.02], ["Ni", 14.13, -3.55, 0.0], ["Ni", 8.85, -10.59, 1.76], ["Ni", 14.13, -5.27, 1.75], ["Ni", 15.9, -5.29, 3.51], ["Ni", 7.06, -1.77, -5.3], ["Ni", 5.33, -5.31, -3.49], ["Ni", 5.34, -7.08, -1.76], ["Ni", 7.04, -5.31, -1.76], ["Ni", 10.58, -1.8, -1.76], ["Ni", 7.08, -7.08, -0.03], ["Ni", 10.62, -3.55, 0.0], ["Ni", 14.14, -0.02, -0.01], ["Ni", 5.32, -10.58, 1.76], ["Ni", 10.61, -5.27, 1.75], ["Ni", 12.37, -3.55, 1.74], ["Ni", 15.91, -3.53, 5.26], ["Ni", 3.56, -3.56, -3.52], ["Ni", 5.29, -3.55, -1.76], ["Ni", 8.84, -0.02, -1.76], ["Ni", 10.59, 1.75, -1.77], ["Ni", 12.39, -0.03, 1.74], ["Ni", 7.07, -7.07, 3.54], ["Ni", 12.37, -1.77, 3.5], ["Ni", 3.55, -3.55, -0.02], ["Ni", 5.3, -1.79, -0.02], ["Ni", 7.07, -0.03, -0.02], ["Ni", 8.8, -0.02, 1.77], ["Ni", 3.55, -7.07, 3.53], ["Ni", 5.29, -7.08, 5.26], ["Cu", 15.9, -3.55, -8.82], ["Cu", 15.91, -5.34, -7.06], ["Cu", 14.15, -10.57, -3.51], ["Cu", 15.91, -8.81, -3.52], ["Cu", 14.14, -12.37, -1.76], ["Cu", 15.91, -10.58, -1.76], ["Cu", 17.67, -8.81, -1.76], ["Cu", 10.6, -5.34, -8.83], ["Cu", 12.37, -3.56, -8.82], ["Cu", 14.12, -1.76, -8.82], ["Cu", 8.85, -8.81, -7.05], ["Cu", 12.36, -5.34, -7.05], ["Cu", 14.13, -3.56, -7.05], ["Cu", 8.84, -10.57, -5.28], ["Cu", 12.35, -7.06, -5.28], ["Cu", 14.15, -5.33, -5.28], ["Cu", 15.91, -3.55, -5.28], ["Cu", 8.85, -12.36, -3.52], ["Cu", 10.59, -10.58, -3.52], ["Cu", 12.37, -8.82, -3.51], ["Cu", 14.14, -7.06, -3.51], ["Cu", 15.91, -5.31, -3.5], ["Cu", 8.86, -14.12, -1.76], ["Cu", 12.37, -10.59, -1.76], ["Cu", 14.15, -10.58, -0.01], ["Cu", 17.68, -7.04, 0.01], ["Cu", 5.32, -7.06, -8.82], ["Cu", 8.82, -3.54, -8.83], ["Cu", 5.31, -8.83, -7.05], ["Cu", 7.07, -7.05, -7.05], ["Cu", 8.83, -5.31, -7.04], ["Cu", 10.6, -3.56, -7.05], ["Cu", 12.37, -1.77, -7.06], ["Cu", 14.13, 0.01, -7.06], ["Cu", 5.31, -10.61, -5.28], ["Cu", 7.07, -8.82, -5.27], ["Cu", 8.83, -7.06, -5.26], ["Cu", 12.36, -3.57, -5.27], ["Cu", 14.13, -1.78, -5.28], ["Cu", 7.08, -10.59, -3.51], ["Cu", 10.6, -7.06, -3.51], ["Cu", 14.14, -3.55, -3.51], ["Cu", 7.08, -12.34, -1.76], ["Cu", 10.58, -8.82, -1.75], ["Cu", 12.37, -7.04, -1.75], ["Cu", 14.14, -5.3, -1.75], ["Cu", 7.08, -14.12, 0.0], ["Cu", 8.85, -12.34, 0.0], ["Cu", 10.59, -10.59, -0.01], ["Cu", 12.38, -8.82, -0.01], ["Cu", 14.14, -7.04, 0.0], ["Cu", 15.9, -5.28, -0.01], ["Cu", 12.37, -10.61, 1.77], ["Cu", 14.15, -8.83, 1.76], ["Cu", 15.91, -7.04, 1.76], ["Cu", 3.54, -7.06, -7.05], ["Cu", 5.32, -5.29, -7.05], ["Cu", 7.06, -3.54, -7.04], ["Cu", 5.32, -7.05, -5.26], ["Cu", 8.83, -3.56, -5.27], ["Cu", 10.6, -1.79, -5.28], ["Cu", 12.36, -0.01, -5.28], ["Cu", 5.32, -8.82, -3.49], ["Cu", 8.84, -5.3, -3.5], ["Cu", 12.36, -1.79, -3.5], ["Cu", 14.14, -0.02, -3.52], ["Cu", 5.31, -10.59, -1.76], ["Cu", 8.83, -7.05, -1.75], ["Cu", 12.36, -3.55, -1.76], ["Cu", 10.6, -7.05, 0.01], ["Cu", 7.09, -12.33, 1.76], ["Cu", 10.59, -8.84, 1.75], ["Cu", 12.37, -7.04, 1.75], ["Cu", 15.9, -3.55, 1.76], ["Cu", 12.37, -8.84, 3.52], ["Cu", 14.14, -7.04, 3.51], ["Cu", 3.55, -5.29, -5.27], ["Cu", 5.32, -3.54, -5.28], ["Cu", 3.55, -7.07, -3.49], ["Cu", 7.06, -3.55, -3.51], ["Cu", 8.84, -1.79, -3.51], ["Cu", 10.59, -0.01, -3.51], ["Cu", 12.35, 1.76, -3.53], ["Cu", 8.85, -3.56, -1.76], ["Cu", 12.36, -0.03, -1.76], ["Cu", 5.33, -8.83, -0.02], ["Cu", 8.83, -5.3, -0.01], ["Cu", 12.37, -1.79, -0.01], ["Cu", 7.08, -8.83, 1.76], ["Cu", 8.83, -7.06, 1.75], ["Cu", 14.13, -1.79, 1.75], ["Cu", 7.09, -10.61, 3.53], ["Cu", 8.84, -8.84, 3.52], ["Cu", 10.61, -7.05, 3.51], ["Cu", 12.37, -5.29, 3.51], ["Cu", 14.14, -3.53, 3.51], ["Cu", 12.38, -7.08, 5.3], ["Cu", 14.15, -5.3, 5.28], ["Cu", 5.31, -12.34, 3.53], ["Cu", 5.3, -1.79, -3.53], ["Cu", 7.08, -0.02, -3.53], ["Cu", 3.55, -5.31, -1.76], ["Cu", 7.06, -1.78, -1.76], ["Cu", 12.36, 3.52, -1.78], ["Cu", 3.54, -7.08, -0.02], ["Cu", 5.31, -5.32, -0.02], ["Cu", 7.05, -3.55, -0.02], ["Cu", 8.84, -1.78, -0.01], ["Cu", 10.59, -0.02, -0.01], ["Cu", 12.36, 1.73, -0.02], ["Cu", 5.32, -7.07, 1.76], ["Cu", 7.07, -5.32, 1.76], ["Cu", 8.84, -3.54, 1.75], ["Cu", 10.61, -1.77, 1.76], ["Cu", 5.3, -8.83, 3.52], ["Cu", 8.84, -5.3, 3.51], ["Cu", 10.61, -3.52, 3.51], ["Cu", 14.13, -0.04, 3.52], ["Cu", 5.31, -10.6, 5.29], ["Cu", 7.07, -8.82, 5.29], ["Cu", 8.84, -7.07, 5.28], ["Cu", 10.6, -5.29, 5.3], ["Cu", 12.37, -3.52, 5.28], ["Cu", 14.13, -1.77, 5.28], ["Cu", 10.61, -7.09, 7.06], ["Cu", 12.38, -5.3, 7.05], ["Cu", 14.15, -3.53, 7.04], ["Cu", 1.79, -3.55, -1.76], ["Cu", 3.55, -1.79, -1.77], ["Cu", 5.3, -0.01, -1.76], ["Cu", 8.83, 1.72, -0.01], ["Cu", 10.59, 3.51, -0.01], ["Cu", 3.53, -5.31, 1.75], ["Cu", 5.3, -3.54, 1.75], ["Cu", 7.05, -1.76, 1.74], ["Cu", 10.6, 1.72, 1.76], ["Cu", 5.3, -5.32, 3.53], ["Cu", 7.06, -3.52, 3.53], ["Cu", 8.81, -1.75, 3.53], ["Cu", 10.62, -0.02, 3.51], ["Cu", 7.06, -5.31, 5.28], ["Cu", 8.82, -3.51, 5.29], ["Cu", 10.62, -1.75, 5.28], ["Cu", 5.29, -8.82, 7.03], ["Cu", 7.06, -7.06, 7.05], ["Cu", 8.82, -5.29, 7.07], ["Cu", 1.78, -1.78, -0.01], ["Cu", 3.54, -0.01, -0.01], ["Cu", 5.29, 1.76, 0.0], ["Cu", 1.78, -3.56, 1.73], ["Cu", 3.55, -1.78, 1.74], ["Cu", 5.3, -0.01, 1.75], ["Cu", 3.54, -3.53, 3.53], ["Cu", 3.54, -5.31, 5.29], ["Cu", 3.53, -7.05, 7.04], ["Cu", 7.08, -15.89, -1.76]]}, "run_times": ["relaxations with the learned potential PET-MAD, and not DFT, 4 runs (208 atoms): 31 to 42 s each on 4 vCPUs (AMD EPYC, Intel Xeon).", "PBEsol test for moments, in VASP, 3 runs (208 atoms): 2,884 to 5,463 s each on 32 vCPUs (AMD EPYC).", "PBEsol relaxation, in VASP, 4 runs (208 atoms): 903 to 5,479 s each on 32 vCPUs (AMD EPYC, Intel Xeon).", "r²SCAN single point with optical matrix elements, in VASP, 6 runs (208 atoms): 2,275 to 8,782 s each on 32 vCPUs (AMD EPYC, Intel Xeon).", "PBEsol single point with optical matrix elements, in VASP, 6 runs (208 atoms): 2,152 to 7,284 s each on 32 vCPUs (AMD EPYC, Intel Xeon).", "LDA single point with optical matrix elements, in VASP, 6 runs (208 atoms): 2,284 to 6,792 s each on 32 vCPUs (AMD EPYC, Intel Xeon)."]}